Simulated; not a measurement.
{"formula": "SrCu3Ag2", "space_group": "P6/mmm", "property": "optical response and colour of a metal", "method": {"name": "r²SCAN", "program": "dft", "known_error": "In our tests on 21 metals, its reflectance near 633 nm missed the measured one by 4 percentage points in the median, but by 19 to 28 in copper, TiN and AuAl₂, and in an earlier test by 38 in VN."}, "notes": ["The spectrum is that of independent particles, without local fields or spin–orbit coupling. The free electrons' damping isn't calculated, but taken as 0.1 eV. The transitions between bands are smeared by 0.1 eV, and their lifetimes, which would smooth peaks and dips, are left out.", "A reflectance is a flat surface's at normal incidence, and the colour is that of its mirror reflection in daylight. They and ε are means over polarisations. The film is free-standing and has that mean ε, and the sunlight is AM1.5G. The sphere is far smaller than the wavelength, and a value for a range is a mean over photon energy.", "r²SCAN puts the filled d bands of Cu and Ag too high, so any transitions from them begin too low, in a true metal by some tenths of an eV.", "The lowest plasmon is taken as the first energy at which ε₁ rises through zero with an ε₂ under 2, or under 5 if that zero is sharp. The strongest peak of energy loss can lie far higher."], "values": {"unscreened_plasma_energy_of_free_electrons_eV": 5.85, "least_unscreened_plasma_energy_over_polarisations_eV": 4.71, "polarisation_of_plasmon_and_onset": "along c", "lowest_plasmon_eV": 7.51, "interband_onset_eV": null, "reflectance_percent": {"450 nm": 55, "550 nm": 58, "633 nm": 74, "650 nm": 76}, "permittivity_at_633_nm": {"ε1": -10, "ε2": 6.8}, "interband_ε2": {"0.5 eV": 65, "0.75 eV": 39, "1 eV": 25, "1.25 eV": 18, "1.5 eV": 13, "2 eV": 6.3, "3 eV": 5.8, "5 eV": 3.1}, "plasmonic_quality_−ε1/ε2_at_633_nm": 1.5, "colour_CIELAB": {"L*": 83, "a*": 7, "b*": 6, "C*": 9}, "sunlight_absorbed_by_an_opaque_piece_percent": 27, "daylight_through_a_10_nm_film_percent": 44, "width_of_hyperbolic_range_eV": 0.0, "absorption_of_a_small_sphere_in_water_um2_per_um3": {"400 to 700 nm": 32, "700 to 1350 nm": 3.3}, "mean_interband_ε2_from_800_to_2500_nm": 29}, "structure": {"cell": {"a": 5.408, "c": 4.277}, "sites": [["Sr", "1a", 0, 0, 0], ["Cu", "3g", 0.5, 0, 0.5], ["Ag", "2c", "1/3", "2/3", 0]], "relaxed_in": "r²SCAN", "starting_structure": "a calculated one from the Open Quantum Materials Database"}, "ground_state": {"method": "r²SCAN", "program": "dft", "energy_above_hull_meV_per_atom": 101, "magnetic_order": "none"}, "notes_on_the_results": {"notes": ["The free electrons' plasma energy is 5.85 eV (4.7 across c and 7.6 along c). The plasmon is given for light polarised along c, where the crystal conducts best. That polarisation's ε₁ first rises through zero at 6.61 eV, but with an ε₂ of 2.2 that is too damped to count as a plasmon. With such a loss a zero counts only if its width is under a fifth of its energy, and this one's width is more than that energy. The lowest zero that is sharp, or has little loss, is the plasmon at 7.51 eV. By axis, the lowest plasmons are: none under 8 eV (a zero at 6.07 eV is too damped) across c and 7.51 eV (a zero at 6.61 eV is too damped) along c.", "Up to 8 eV, the mean ε₂ of the transitions between bands has a local peak of 8.3 at 2.4 eV. For light polarised along c, the ε₂ of the transitions between bands is already over 1 at 0.3 eV, the lowest energy that is looked at, so no onset is given. A clear window, in which it stays under 1 just above the plasmon, is looked for only where the plasmon lies under 5 eV.", "At 633 nm, by axis, ε is −9.5 + 8.7i across c and −11 + 3.2i along c. Depending on the polarisation, it reflects 69% across c and 86% along c, a contrast of 18 points by the unrounded values.", "Between 0.5 and 5 eV, a small sphere of it in water absorbs with its most prominent peak at 4.80 eV, where its cross-section for each volume is 107 μm² per μm³ and ε is −1.4 + 2.5i. The sphere's plasmon needs ε₁ near −3.5 and a small ε₂.", "From 7.51 eV to 8 eV, the highest that is looked at, ε₁ is negative for one polarisation and positive for another, and that is the widest of several such stretches. But to count as hyperbolic it has to be larger in size than ε₂ in both, and no such range is 0.05 eV wide. Within that stretch it comes nearest at 7.99 eV, where ε is −0.32 + 2.1i across c and 0.35 + 1.4i along c."]}, "run_times": {"this_property": ["r²SCAN single point with independent-particle optics (6 atoms, 640 k-points, 92 bands, k·p interpolation between the k-points): 37 s on 4 vCPUs (AMD EPYC)."]}}